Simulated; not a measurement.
{"material": "amorphous SiO₂/largely crystalline HfO₂ with an oxide layer of 50% Ba and 50% P", "family": "dipole layers between amorphous silica and largely crystalline hafnia", "design": {"dopant": "P", "codopant": "Ba", "share": 50}, "added_cations_1e14_per_cm2": {"Ba": 3.63, "P": 3.63}, "method": "Learned potentials made this structure. NEP89 quenched the two films, and PET-MAD relaxed them, and then, with every mass set to 25 u, melted the middle of the stack at 5000 K, held it at 3200 K for 4.5 ps, cooled it to 1400 K in 9 ps and then to 100 K, and relaxed it. r²SCAN at 500 eV (PAW, Γ point, dipole correction) then relaxed it for up to 12 steps, towards 0.12 eV/Å. Atoms tagged 0 stayed where the potentials put them, and those tagged 2 moved as one body. The undoped stacks' and crystalline oxides' values were calculated beforehand in the DFT code, with the same PAW files. A threshold shift is the vacuum step of a blank, which is the same stack with a layer of HfO₂, less this stack's. In trials with P alone, no chain of bonds joined the silica to the hafnia in 3 of 16 cells. The shift of such a cell is that of two separate faces with the oxide between them, and not of a bonded gate stack.", "check_against_measurements": "This method missed its check: for six elements, differences between mean shifts were 0.32 V off, where 0.25 was allowed and predicting no change gives 0.44. That supports a large change's direction, and not its size. The other quantities are unchecked. No measured shift was compared for Ba. No measured shift was compared for P.", "limits": "There is no silicon channel, gate metal or fixed charge, and the layer was put at the interface by hand. The potentials have no explicit long-range electrostatics. PET-MAD's energies favour large dipoles more than r²SCAN's do, so it probably exaggerates differences between layers. The slab's free faces can set its gap. The melt's height is fixed by an assumed volume for each oxide, which the added thickness mostly repeats.", "note": "This is one small glass. Its step scatters from glass to glass by 0.6 to 1.2 V, depending on the layer, so only the mean of many is a prediction. A state's shares are as the DFT code divides it among the atoms, and another division would give other shares.", "zero_of_the_shifts": "The blank only adds HfO₂ to HfO₂, which should shift nothing, yet its vacuum step lies 0.26 ± 0.05 V from that of the stack with no layer, for an unknown cause. So the zero of these shifts is unsure by about that much, and those from the blank were mostly more negative than the measured ones.", "threshold_shift_of_all_cells_V": {"mean": -0.84, "standard_error": 0.082, "cells": 128, "mean_from_the_stack_with_no_layer": -0.575}, "r2SCAN": {"vacuum_step_hafnia_less_silica_eV": -2.674, "slab_gap_eV": 3.193, "highest_filled_state_shares": {"O": 0.94, "Si": 0.02, "Hf": 0.0, "Ba": 0.04, "P": 0.0}, "lowest_empty_state_shares": {"O": 0.41, "Si": 0.0, "Hf": 0.58, "Ba": 0.0, "P": 0.01}, "threshold_shift_V": 1.292, "largest_force_left_eV_per_angstrom": 0.117, "dopants": {"Ba": {"effective_coordination_number": 5.27, "oxygen_bond_angstrom": 2.7, "share_of_its_oxygens_on_Si": 0.47, "share_of_its_oxygens_on_Hf": 0.35}, "P": {"effective_coordination_number": 3.87, "oxygen_bond_angstrom": 1.534, "share_of_its_oxygens_on_Si": 0.25, "share_of_its_oxygens_on_Hf": 0.62}}, "Si_O_Si_bridges": 45, "oxygens_on_one_Si": 8, "O_O_bonds": 0}, "structure_from_the_learned_potentials": {"cell_angstrom": [10.5, 10.5, 30.0], "elements": "O O O O O O O O Si O Si O O O Si O Si O O Si O Si O O Si Si Si O O O Si O O O Si O Si O O O Si O O O O O O O O Si Si Si Si O Si O O O O Si O O Si O Si O Si O O O Si Si Hf O O Hf Hf O O O O Hf O O O O O Hf O Hf O O O O Hf O O Hf O Hf O Hf O O O O O O Hf O O O O Hf Hf Hf O Hf O O Hf O O O Hf O Hf O O O Hf Hf O O Hf O Hf O O O Hf O Hf O O O O Ba O O P O O O P O P Ba Ba O O O Ba P O O", "tags": "0010101011011011001010000001111001010101011010001010001011110011101010112121222212122121111211212112121222112222121121221121221221221121111212111111111111111111111111", "positions_angstrom": [[5.346, 7.885, 5.536], [6.791, 5.822, 5.937], [8.473, 9.65, 10.173], [0.037, 2.566, 6.752], [4.772, 8.414, 12.825], [3.437, 4.273, 8.171], [0.157, 7.945, 12.272], [1.665, 0.792, 5.784], [4.014, 9.056, 11.432], [7.156, 1.443, 10.407], [1.586, 2.216, 6.546], [7.334, 5.186, 9.992], [0.68, 9.149, 10.235], [2.336, 8.826, 7.282], [8.164, 0.613, 9.446], [1.742, 3.651, 9.88], [7.77, 0.373, 6.384], [4.191, 5.452, 5.912], [5.167, 1.75, 12.195], [1.474, 7.513, 7.759], [7.225, 0.305, 12.781], [8.383, 5.905, 6.206], [7.542, 0.557, 7.98], [5.347, 9.317, 7.732], [9.937, 8.491, 5.996], [5.214, 8.133, 8.847], [2.143, 9.734, 5.921], [0.381, 3.648, 12.064], [8.526, 7.078, 11.4], [4.034, 8.385, 9.884], [10.014, 10.164, 10.546], [5.153, 6.782, 7.932], [8.458, 3.424, 8.071], [2.783, 2.549, 12.429], [2.932, 2.97, 8.986], [3.169, 0.03, 11.613], [5.375, 6.476, 6.334], [6.189, 6.321, 12.126], [8.534, 5.994, 7.831], [2.594, 8.096, 11.757], [9.028, 3.075, 6.573], [9.393, 6.323, 13.704], [9.876, 4.758, 9.814], [8.937, 9.77, 6.085], [1.171, 5.983, 11.311], [9.098, 7.178, 5.459], [3.725, 9.862, 5.48], [1.899, 6.135, 6.979], [5.472, 9.96, 10.984], [8.52, 4.809, 8.941], [5.431, 7.035, 13.44], [2.922, 4.879, 6.74], [5.168, 9.394, 6.104], [10.449, 7.977, 7.45], [8.669, 10.268, 13.096], [0.84, 8.941, 5.217], [6.516, 7.712, 9.784], [9.78, 1.019, 9.604], [9.894, 0.116, 12.135], [1.422, 3.093, 13.18], [6.382, 10.398, 5.671], [2.355, 1.893, 7.932], [1.326, 7.664, 10.834], [3.864, 2.16, 10.013], [6.255, 0.708, 11.55], [8.192, 1.866, 5.876], [3.672, 1.556, 11.521], [2.261, 3.598, 5.948], [1.658, 7.154, 9.294], [8.988, 4.465, 5.721], [0.691, 4.541, 10.724], [7.046, 6.583, 10.791], [3.95, 2.446, 24.358], [9.891, 0.605, 17.474], [2.661, 4.199, 24.728], [7.664, 9.299, 20.639], [1.284, 4.198, 23.258], [0.162, 9.449, 22.962], [7.942, 5.942, 22.767], [7.936, 9.443, 22.767], [1.214, 4.034, 17.736], [3.946, 9.446, 24.359], [9.073, 7.765, 20.537], [5.415, 5.947, 22.96], [5.101, 7.696, 24.779], [5.978, 4.527, 16.625], [2.688, 9.447, 22.775], [5.606, 4.274, 18.488], [1.598, 6.002, 19.606], [0.289, 4.293, 19.647], [1.93, 1.983, 16.502], [7.906, 7.695, 24.72], [7.041, 2.467, 18.87], [4.324, 5.821, 18.731], [1.284, 7.699, 23.26], [9.246, 2.559, 15.85], [2.656, 0.697, 24.73], [2.946, 9.392, 20.734], [7.002, 5.68, 18.847], [3.952, 5.946, 24.356], [6.73, 4.216, 21.106], [6.535, 4.198, 23.253], [7.145, 0.768, 21.09], [10.347, 7.699, 24.783], [5.102, 4.197, 24.78], [2.658, 7.699, 24.731], [1.629, 3.942, 21.1], [9.321, 10.22, 19.8], [9.195, 9.446, 24.351], [2.692, 5.95, 22.774], [0.164, 2.449, 22.962], [5.411, 9.449, 22.963], [4.221, 3.837, 20.304], [9.197, 2.448, 24.352], [7.944, 0.77, 18.199], [0.349, 1.109, 15.662], [5.098, 0.698, 24.782], [3.142, 2.284, 20.794], [7.905, 0.699, 24.716], [10.345, 0.698, 24.78], [0.242, 7.499, 19.477], [6.991, 9.641, 18.69], [7.908, 4.2, 24.729], [1.29, 8.158, 21.053], [6.528, 0.698, 23.25], [7.939, 2.456, 22.768], [0.393, 0.736, 19.327], [0.167, 5.95, 22.967], [10.349, 4.196, 24.782], [1.46, 0.682, 21.065], [1.282, 0.698, 23.258], [9.196, 5.946, 24.354], [0.809, 1.782, 13.926], [7.22, 2.661, 14.366], [6.531, 7.698, 23.25], [6.674, 7.611, 21.135], [3.387, 5.818, 20.447], [9.646, 5.85, 19.027], [4.067, 0.557, 20.586], [2.69, 2.444, 22.776], [7.976, 5.969, 20.541], [5.412, 2.449, 22.962], [7.968, 2.7, 20.726], [9.247, 4.336, 20.977], [3.738, 3.342, 17.482], [8.604, 8.667, 13.397], [1.787, 9.656, 18.644], [4.554, 3.587, 14.524], [2.081, 2.135, 18.965], [4.286, 5.988, 13.906], [2.294, 2.967, 17.615], [6.409, 7.199, 14.735], [9.762, 2.384, 19.528], [2.963, 8.199, 16.892], [8.048, 1.8, 15.234], [8.923, 0.56, 14.568], [1.681, 8.895, 17.201], [1.922, 6.699, 13.979], [5.454, 7.568, 17.171], [0.478, 7.962, 17.478], [1.292, 9.822, 16.035], [3.936, 7.751, 20.573], [8.17, 5.317, 15.703], [9.29, 7.423, 12.695], [1.913, 4.175, 14.242], [7.252, 1.038, 16.322]]}, "structure_after_r2SCAN": {"cell_angstrom": [10.5, 10.5, 30.0], "elements": "O O O O O O O O Si O Si O O O Si O Si O O Si O Si O O Si Si Si O O O Si O O O Si O Si O O O Si O O O O O O O O Si Si Si Si O Si O O O O Si O O Si O Si O Si O O O Si Si Hf O O Hf Hf O O O O Hf O O O O O Hf O Hf O O O O Hf O O Hf O Hf O Hf O O O O O O Hf O O O O Hf Hf Hf O Hf O O Hf O O O Hf O Hf O O O Hf Hf O O Hf O Hf O O O Hf O Hf O O O O Ba O O P O O O P O P Ba Ba O O O Ba P O O", "tags": "0010101011011011001010000001111001010101011010001010001011110011101010112121222212122121111211212112121222112222121121221121221221221121111212111111111111111111111111", "positions_angstrom": [[5.346, 7.885, 5.536], [6.791, 5.822, 5.937], [8.554, 9.626, 10.102], [0.037, 2.566, 6.752], [4.869, 8.465, 12.701], [3.437, 4.273, 8.171], [0.064, 7.91, 12.051], [1.665, 0.792, 5.784], [4.009, 9.084, 11.376], [7.247, 1.442, 10.401], [1.586, 2.216, 6.546], [7.305, 5.141, 9.98], [0.817, 9.219, 10.186], [2.336, 8.826, 7.282], [8.224, 0.608, 9.41], [1.729, 3.634, 9.87], [7.77, 0.373, 6.384], [4.191, 5.452, 5.912], [5.208, 1.755, 12.154], [1.474, 7.513, 7.759], [7.191, 0.175, 12.685], [8.383, 5.905, 6.206], [7.542, 0.557, 7.98], [5.347, 9.317, 7.732], [9.937, 8.491, 5.996], [5.214, 8.133, 8.847], [2.143, 9.734, 5.921], [0.378, 3.674, 12.04], [8.32, 7.022, 11.551], [4.004, 8.369, 9.86], [10.092, 10.167, 10.46], [5.153, 6.782, 7.932], [8.458, 3.424, 8.071], [2.826, 2.584, 12.376], [2.932, 2.97, 8.986], [3.18, 0.049, 11.645], [5.375, 6.476, 6.334], [5.937, 6.159, 12.024], [8.534, 5.994, 7.831], [2.595, 8.121, 11.773], [9.028, 3.075, 6.573], [9.525, 6.358, 13.709], [9.871, 4.818, 9.831], [8.937, 9.77, 6.085], [1.268, 5.968, 11.318], [9.098, 7.178, 5.459], [3.725, 9.862, 5.48], [1.899, 6.135, 6.979], [5.423, 10.039, 10.821], [8.52, 4.809, 8.941], [5.437, 7.068, 13.346], [2.922, 4.879, 6.74], [5.168, 9.394, 6.104], [10.449, 7.977, 7.45], [8.68, 10.261, 12.98], [0.84, 8.941, 5.217], [6.488, 7.698, 9.817], [9.833, 1.022, 9.531], [9.916, 0.126, 12.049], [1.46, 3.125, 13.11], [6.382, 10.398, 5.671], [2.355, 1.893, 7.932], [1.354, 7.674, 10.806], [3.889, 2.166, 9.991], [6.266, 0.708, 11.464], [8.192, 1.866, 5.876], [3.706, 1.562, 11.49], [2.261, 3.598, 5.948], [1.629, 7.122, 9.288], [8.988, 4.465, 5.721], [0.71, 4.567, 10.704], [6.929, 6.502, 10.786], [3.829, 2.531, 24.105], [9.75, 0.494, 17.306], [2.54, 4.284, 24.475], [7.426, 9.484, 20.376], [1.164, 4.282, 23.006], [0.042, 9.533, 22.709], [7.822, 6.026, 22.515], [7.816, 9.528, 22.514], [1.246, 4.205, 17.509], [3.826, 9.531, 24.106], [8.914, 8.062, 20.01], [5.295, 6.032, 22.708], [4.98, 7.781, 24.526], [5.94, 4.548, 16.448], [2.568, 9.531, 22.523], [5.536, 4.317, 18.306], [1.532, 6.133, 19.37], [0.225, 4.43, 19.406], [1.779, 2.037, 16.377], [7.786, 7.78, 24.467], [6.953, 2.527, 18.636], [4.257, 5.868, 18.518], [1.163, 7.784, 23.007], [9.158, 2.575, 15.79], [2.535, 0.781, 24.477], [2.779, 9.461, 20.483], [6.937, 5.761, 18.61], [3.832, 6.031, 24.103], [6.671, 4.262, 20.821], [6.415, 4.282, 23.0], [6.754, 0.87, 20.942], [10.226, 7.784, 24.53], [4.982, 4.281, 24.528], [2.538, 7.784, 24.479], [1.551, 4.062, 20.87], [8.917, 10.864, 19.771], [9.074, 9.531, 24.098], [2.572, 6.035, 22.522], [0.044, 2.533, 22.709], [5.29, 9.533, 22.71], [4.136, 3.894, 20.107], [9.076, 2.532, 24.099], [7.785, 0.855, 17.855], [0.27, 1.126, 15.488], [4.978, 0.782, 24.53], [3.032, 2.359, 20.553], [7.785, 0.784, 24.463], [10.225, 0.782, 24.527], [0.181, 7.621, 19.171], [6.869, 9.75, 18.407], [7.788, 4.284, 24.476], [1.117, 8.235, 20.832], [6.408, 0.783, 22.998], [7.818, 2.54, 22.515], [0.195, 0.893, 19.115], [0.047, 6.034, 22.714], [10.229, 4.28, 24.529], [1.294, 0.752, 20.83], [1.161, 0.782, 23.005], [9.076, 6.03, 24.101], [0.816, 1.808, 13.812], [7.341, 2.83, 14.062], [6.41, 7.783, 22.997], [6.594, 7.7, 20.893], [3.296, 5.886, 20.215], [9.572, 5.975, 18.798], [3.883, 0.612, 20.278], [2.57, 2.529, 22.523], [7.911, 6.109, 20.261], [5.292, 2.533, 22.71], [7.914, 2.74, 20.458], [9.164, 4.433, 20.727], [3.698, 3.312, 17.324], [8.734, 8.698, 13.428], [1.49, 9.639, 18.465], [4.626, 3.714, 14.28], [1.932, 2.24, 18.779], [4.266, 6.238, 14.106], [2.227, 3.049, 17.425], [6.603, 7.18, 14.475], [9.727, 2.64, 19.108], [2.959, 8.382, 16.798], [8.004, 1.902, 14.996], [8.897, 0.654, 14.398], [1.593, 8.935, 16.977], [1.845, 6.729, 13.944], [5.363, 7.49, 16.761], [0.473, 7.884, 17.125], [1.22, 9.86, 15.817], [3.785, 7.829, 20.37], [8.216, 5.326, 15.631], [9.271, 7.415, 12.678], [1.967, 4.19, 14.18], [7.068, 1.16, 15.974]]}, "run_times": ["melt and quench of 2 cells with the learned potential PET-MAD, 64 runs (166 atoms): 2,567 to 7,205 s each on 4 vCPUs (AMD EPYC, Intel Xeon).", "r²SCAN relaxation, 128 runs (166 atoms): 124 to 1,775 s each on 16 vCPUs (AMD EPYC, Intel Xeon).", "HSE06 single point, 4 runs (166 atoms): 391 to 830 s each on 16 vCPUs (AMD EPYC)."]}